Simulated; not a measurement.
{"formula": "Mg6PtCu2", "space_group": "Immm", "property": "Bader charges", "method": {"name": "r²SCAN, with Bader's analysis of the density", "program": "our DFT code", "known_error": "In our tests on over 100 crystals, our DFT code's and VASP's mean charges of an element differed by 0.01 e in the median, and by about 0.3 e at most, in perchlorates, where our DFT code's match a calculation with all the electrons."}, "notes": ["Sites are numbered by element in the order of the structure's list, and are given only where an element's atoms differ by 0.05 e or more.", "A Bader charge is not an oxidation state: in a salt it's usually smaller, and in an alloy it also counts how the atoms share the space.", "Our own script averages the atoms' charges, and gives any maximum of the density on a bond between two like atoms of a non-metal or metalloid to those atoms.", "Electrons between the atoms, as in an electride, count as an atom's unless the density has a maximum there.", "The values leave out spin–orbit coupling."], "values": {"mean_charges_e": {"Mg": 1.44, "Pt": -3.85, "Cu": -2.4}, "charges_of_unlike_sites_e": {"Mg1": 1.4, "Mg2": 1.45, "Mg3": 1.48, "Pt1": -2.88, "Pt2": -4.83, "Cu1": -2.14, "Cu2": -2.66}, "mean_basin_volumes_Å3": {"Mg": 7.5, "Pt": 48.4, "Cu": 33.0}}, "structure": {"cell": {"a": 8.186, "b": 8.561, "c": 9.092}, "sites": [["Mg", "8l", 0, 0.2853, 0.3326], ["Mg", "8m", 0.1901, 0, 0.2495], ["Mg", "8n", 0.1824, 0.2791, 0], ["Pt", "2a", 0, 0, 0], ["Pt", "2c", 0.5, 0.5, 0], ["Cu", "4e", 0.3451, 0, 0], ["Cu", "4j", 0.5, 0, 0.3678]], "relaxed_in": "r²SCAN", "starting_structure": "a calculated one from the Alexandria database"}, "ground_state": {"method": "r²SCAN", "program": "our DFT code", "energy_above_hull_meV_per_atom": 57, "magnetic_order": "none"}, "run_times": {"this_property": ["Our DFT code, r²SCAN single point with Bader charges (18 atoms, 288 k-points): 30 s on 16 vCPUs (Intel Xeon)."]}}